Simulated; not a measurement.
{"formula": "GdCuSb2", "space_group": "P4/nmm", "property": "magnetic ground state among collinear orders", "method": {"name": "r²SCAN", "program": "dft", "known_error": "On compounds whose moments are Gd's in our tests, it told rightly whether a magnet has a net moment or is an antiferromagnet in 74 of 88, and gave a net moment to 14 of the 68 antiferromagnets. Its competing phases and elements may have used one too. Put on one zero, their energies agreed within 0.13 meV per atom in nine of ten, but about one magnetic run in fifty ended in another state."}, "notes": ["The moments are spins alone, and a site's is that within a sphere whose radius is about 0.4 of its atom's shortest bond.", "The values with spin–orbit coupling rest on a further run, with no atom moved and the spins started along c. All the others leave it out.", "r²SCAN can choose the wrong magnetic order in a metal."], "caution": "Some of these results are doubtful; see the notes after them.", "structure": {"origin_choice": 2, "cell": {"a": 4.284, "c": 10.089}, "sites": [["Gd", "2c", 0.25, 0.25, 0.2522], ["Cu", "2a", 0.75, 0.25, 0], ["Sb", "2b", 0.75, 0.25, 0.5], ["Sb", "2c", 0.25, 0.25, 0.845]], "relaxed_in": "r²SCAN", "starting_structure": "a calculated one from the Materials Project"}, "values": {"magnetic_order": "antiferromagnetic", "kind_of_order_is_decided_in_this_method": false, "net_moment_μB_per_formula_unit": 0.0, "site_moments_μB": {"Gd": [7.09, -7.09]}, "with_spin_orbit": {"sizes_of_spin_moments_μB": {"Gd": 7.06}}, "without_it_on_the_same_k_points": {"sizes_of_spin_moments_μB": {"Gd": 7.09}}, "list_of_orders": [{"order": "the ground state's order (spins opposed in half of the Gd–Gd pairs at 4.30 Å, half at 5.82 Å and half at 5.89 Å)", "energy_meV_per_magnetic_atom": -2.6}, {"order": "spins opposed in none of the Gd–Gd pairs at 4.30 Å, all at 5.82 Å and none at 5.89 Å", "energy_meV_per_magnetic_atom": -2.1}, {"order": "parallel spins", "energy_meV_per_magnetic_atom": 0}, {"order": "spins opposed in none of the Gd–Gd pairs at 4.30 Å, all at 5.82 Å and all at 5.89 Å", "energy_meV_per_magnetic_atom": 1.5}, {"order": "spins opposed in all of the Gd–Gd pairs at 4.30 Å, half at 5.82 Å and half at 5.89 Å", "energy_meV_per_magnetic_atom": 3.2}]}, "ground_state": {"method": "r²SCAN", "program": "dft", "energy_above_hull_meV_per_atom": 0}, "notes_on_the_results": {"notes": ["By their coarse meshes of k-points, the list's energies can be several meV off.", "The magnetic order is undecided, since the lowest states are too close to rank with confidence. One of them has a net moment of 7.0 μB per formula unit, and the values are for another. Spins are opposed in half of the Gd–Gd pairs at 4.28 Å and in half at 5.85 Å. The spins form (100) layers 2.1 Å apart, two up and two down.", "This is the lowest state found from six collinear starts. The list's distances and energies, per Gd, are from rougher runs with fewer k-points, on the structure relaxed from parallel spins. With the two compared states relaxed and with the full k-points, this state lies 3.7 meV per Gd below parallel spins. The list leaves out further states, from +4.5 up."]}}